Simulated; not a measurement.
{"material": "amorphous Si₂₀S₅₃Te₂₇", "family": "infrared chalcogenide glasses", "design": {"base": "S", "second": "Te", "second_percent": 27, "third": "Si", "third_percent": 20, "fourth": null, "fourth_percent": 0}, "nominal_atomic_percent": {"S": 53.0, "Si": 20.0, "Te": 27.0}, "method": "One cell of this glass, which learned potentials quenched from the melt and DFT then relaxed. One cell's values scatter about the glass's. The melts were cooled under a load, which was chosen to bring six trial glasses near their measured densities. So fast a quench leaves more disorder than a real glass has, and the composition may really crystallise or unmix. VASP then calculated the cells in r²SCAN+rVV10 at one k-point, without spin. A cell counts as relaxed if no force is over 0.15 eV/Å. A learned potential proposes how the ions follow a strain or a field, and directions in which it slides are pinned. That can leave one cell's modulus a fifth too high. The moduli are Voigt's averages, an upper bound. Neighbours are counted within 0.4 Å of the sum of their covalent radii but not across four-membered rings, and their means are over the atoms. The mean bond length averages each kind of bond's median. The formation energy is from the elements' crystals and molecules, whose runs had their own cutoff and k-meshes, with no correction. The electrons' responses are plain r²SCAN's. The spectrum is of independent electrons on a finer mesh, with the empty bands raised by HSE06's shift. Tauc's line is fitted where α is 100,000 to 400,000 per cm. The index is at 1550 nm, from that spectrum alone. The index leaves out the defects' absorption, below the Tauc gap or under 0.25 eV in r²SCAN. A nearly gapless cell's index can be a fifth from the others'.", "check_against_measurements": {"summary": "Against measurements on chalcogenide films and glasses, this method's mean error, and its root-mean-square error in a change, were: density 3% low and 4% (32 cases, and 1 with no value); Young's modulus 14% low and 20% (32 cases); index 7% high and 11% (18 cases); dielectric constant κ 4% high and 24% (8 cases, and 2 with no value); Tauc gap 22% low and 29% (27 cases). Over amorphous materials of all sorts, they were 1% high and 2% for 50 bond lengths, and 1% high and 13% for 53 coordination numbers. Between like materials the Tauc gap did no better than predicting no change. There were too few cases to judge dielectric constant κ. No formation energy or thermal conductivity was compared.", "properties": {"density": {"bar": "met", "least_change_taken_as_resolved": "10%"}, "Young's modulus": {"bar": "missed, with an error in a change of 20%, against a bar of 13% and 44% for predicting no change", "least_change_taken_as_resolved": "22%"}, "refractive index": {"bar": "missed, with an error in a change of 11%, against a bar of 3.5% and 22% for predicting no change", "least_change_taken_as_resolved": "13%"}, "mean bond length": {"bar": "missed, with an error in a change of 2.7% among films, against a bar of 2% and 22% for predicting no change", "least_change_taken_as_resolved": "4%"}, "mean coordination number": {"bar": "missed, with an error in a change of 13% (15% among films), against a bar of 10% and 69% for predicting no change", "least_change_taken_as_resolved": "17%"}}, "failed": {"Tauc gap, between like materials": "an error in a change of 29%, against a bar of 9% and 24% for predicting no change"}}, "atoms_in_the_cell": {"S": 53, "Si": 20, "Te": 27}, "density_g_per_cm3": 3.187, "youngs_modulus_gpa": 14.258, "mean_coordination": 2.46, "mean_bond_length_angstrom": 2.287, "formation_energy_ev_per_atom": -0.343, "static_dielectric_constant": 8.923, "refractive_index": 2.428, "tauc_gap_ev": 1.248, "bulk_modulus_gpa": 12.54, "shear_modulus_gpa": 5.44, "electronic_dielectric_constant": 6.065, "hse06_gap_between_levels_at_gamma_ev": 0.944, "failures": [], "structure_from_the_learned_potential": {"cubic_cell_side_angstrom": 14.404, "positions_angstrom": {"S": [[2.148, 10.063, 9.732], [9.322, 7.744, 14.137], [5.793, 0.848, 12.953], [6.761, 1.357, 4.122], [0.983, 2.909, 8.393], [3.526, 12.944, 11.35], [12.288, 6.33, 5.117], [10.727, 5.284, 2.28], [2.331, 8.403, 1.352], [12.204, 13.74, 8.264], [2.674, 5.892, 9.185], [5.276, 4.468, 12.374], [1.203, 10.662, 12.773], [13.85, 3.863, 3.139], [9.344, 11.292, 0.395], [13.558, 6.807, 1.536], [12.663, 10.364, 9.244], [12.409, 1.728, 10.754], [0.35, 13.162, 10.408], [5.916, 12.591, 2.689], [11.454, 12.803, 11.567], [3.415, 14.238, 3.913], [11.947, 5.71, 12.96], [6.008, 13.374, 6.182], [14.319, 10.29, 2.328], [7.264, 2.096, 7.608], [3.068, 10.723, 3.937], [6.605, 5.61, 9.582], [10.797, 2.741, 7.674], [7.854, 6.902, 8.661], [12.081, 9.359, 13.52], [9.274, 0.42, 9.862], [2.568, 14.289, 7.746], [1.068, 7.65, 4.38], [2.8, 12.066, 0.999], [0.108, 7.593, 11.116], [1.425, 4.372, 11.751], [0.077, 0.627, 1.415], [9.983, 13.601, 3.013], [12.61, 9.694, 5.553], [0.062, 7.925, 7.534], [11.845, 12.809, 3.132], [3.98, 2.912, 6.464], [11.093, 9.275, 2.453], [7.345, 5.182, 3.689], [12.68, 4.959, 9.519], [9.751, 4.191, 10.621], [3.156, 7.652, 12.177], [0.447, 11.665, 7.23], [12.546, 13.186, 5.01], [10.552, 7.667, 10.768], [9.368, 0.008, 6.258], [3.804, 2.48, 9.882]], "Si": [[11.258, 5.68, 10.943], [13.704, 7.857, 5.543], [12.664, 5.629, 3.113], [13.61, 12.255, 8.874], [2.885, 1.96, 8.014], [2.22, 3.91, 9.818], [1.815, 11.741, 10.999], [11.019, 7.645, 12.866], [7.346, 0.636, 6.053], [11.419, 3.231, 9.655], [2.032, 10.389, 2.083], [1.644, 9.014, 11.518], [10.391, 9.457, 0.469], [11.371, 14.305, 10.165], [13.659, 9.902, 7.413], [3.783, 12.41, 2.859], [1.848, 6.352, 11.094], [5.508, 14.044, 4.207], [0.479, 8.213, 2.413], [9.235, 1.307, 7.942]], "Te": [[4.307, 13.188, 9.037], [3.471, 4.704, 2.938], [7.576, 6.249, 6.174], [11.019, 0.137, 13.806], [14.243, 0.531, 5.094], [5.8, 6.482, 0.502], [9.168, 8.31, 3.636], [9.54, 10.032, 7.291], [9.441, 4.185, 4.088], [7.76, 1.018, 0.544], [8.916, 2.918, 13.333], [5.909, 10.513, 13.12], [6.793, 6.321, 12.109], [13.627, 13.632, 14.075], [8.58, 11.281, 12.494], [4.87, 6.914, 6.247], [6.245, 9.125, 1.052], [1.12, 2.403, 0.066], [7.861, 11.306, 9.004], [12.826, 2.867, 5.171], [2.069, 3.661, 5.028], [8.26, 10.539, 4.866], [5.767, 9.565, 9.559], [10.394, 1.372, 1.913], [3.63, 2.649, 1.057], [4.8, 9.531, 6.961], [6.658, 2.547, 11.654]]}}, "structure_relaxed_by_dft": {"cubic_cell_side_angstrom": 14.379, "positions_angstrom": {"S": [[2.341, 10.2, 9.839], [9.261, 7.718, 14.135], [6.044, 0.651, 12.875], [6.707, 1.407, 4.056], [1.097, 3.081, 8.286], [3.425, 13.185, 11.503], [12.119, 6.295, 5.043], [10.747, 5.118, 2.136], [2.338, 8.338, 1.455], [12.266, 13.778, 8.184], [2.769, 6.076, 9.184], [5.276, 4.339, 12.459], [1.149, 10.711, 12.804], [13.87, 3.836, 3.135], [9.116, 11.26, 0.355], [13.493, 6.789, 1.545], [12.606, 10.388, 9.254], [12.345, 1.759, 10.733], [0.353, 13.197, 10.378], [5.873, 12.561, 2.751], [11.434, 12.759, 11.393], [3.378, 14.227, 3.955], [11.956, 5.786, 12.954], [6.021, 13.466, 6.218], [14.262, 10.219, 2.363], [7.269, 2.223, 7.554], [3.023, 10.713, 4.011], [6.587, 5.613, 9.579], [10.822, 2.837, 7.636], [7.425, 7.3, 8.939], [11.97, 9.427, 13.55], [9.258, 0.419, 9.72], [2.599, 14.326, 7.88], [0.975, 7.58, 4.447], [2.753, 12.024, 1.069], [0.139, 7.711, 11.042], [1.458, 4.437, 11.642], [0.228, 0.817, 1.368], [9.914, 13.489, 3.033], [12.503, 9.646, 5.594], [14.302, 7.831, 7.564], [11.712, 12.576, 3.238], [4.026, 2.759, 6.261], [10.976, 9.271, 2.464], [7.501, 5.258, 3.75], [12.693, 5.002, 9.543], [9.744, 4.259, 10.6], [3.118, 7.689, 12.27], [0.452, 11.572, 7.237], [12.481, 13.111, 5.036], [10.545, 7.718, 10.763], [9.379, 0.196, 6.13], [3.973, 2.697, 9.735]], "Si": [[11.258, 5.734, 10.947], [13.554, 7.787, 5.563], [12.613, 5.559, 3.078], [13.599, 12.246, 8.857], [2.964, 2.052, 7.959], [2.332, 4.062, 9.722], [1.819, 11.844, 11.088], [10.964, 7.688, 12.873], [7.332, 0.763, 5.997], [11.402, 3.299, 9.637], [2.007, 10.334, 2.158], [1.677, 9.09, 11.554], [10.246, 9.475, 0.487], [11.359, 14.323, 10.055], [13.585, 9.844, 7.437], [3.743, 12.39, 2.922], [1.859, 6.444, 11.076], [5.476, 14.06, 4.232], [0.457, 8.151, 2.461], [9.24, 1.426, 7.859]], "Te": [[4.327, 13.362, 9.242], [3.575, 4.492, 2.739], [7.573, 6.444, 5.933], [11.347, 14.158, 13.732], [14.245, 0.425, 4.934], [5.806, 6.47, 0.572], [9.003, 8.482, 3.704], [9.403, 10.336, 7.43], [9.423, 3.878, 3.77], [7.915, 0.763, 0.479], [9.035, 2.844, 13.442], [5.769, 10.499, 12.92], [6.719, 6.24, 12.173], [13.899, 13.321, 0.088], [8.491, 11.155, 12.383], [4.828, 6.467, 6.253], [5.993, 9.186, 0.911], [1.325, 2.382, 14.237], [7.435, 11.156, 9.111], [12.855, 2.761, 5.121], [2.109, 3.515, 4.834], [8.28, 10.808, 4.927], [5.621, 8.99, 9.466], [10.565, 1.142, 1.807], [3.81, 2.425, 0.93], [4.556, 9.084, 6.811], [6.833, 2.503, 11.742]]}}, "run_times": ["melt and quench on a learned NEP in LAMMPS, and an anneal on PET-MAD-S 1.6, 6 runs (100 atoms): 1,359 to 1,423 s each on 4 vCPUs (AMD EPYC).", "r²SCAN+rVV10 relaxation in VASP, 6 runs (100 atoms): 538 to 1,885 s each on 16 vCPUs (AMD EPYC, Intel Xeon).", "r²SCAN response to a field in VASP, with no result, 2 runs: 105 to 4,987 s each on 16 vCPUs (AMD EPYC).", "r²SCAN+rVV10 elastic constants in VASP, 6 runs (100 atoms): 1,083 to 1,577 s each on 16 vCPUs (AMD EPYC, Intel Xeon).", "HSE06 levels in VASP, 4 runs (100 atoms): 154 to 1,188 s each on 16 vCPUs (Intel Xeon).", "r²SCAN optical spectrum in VASP, 4 runs (100 atoms): 511 to 912 s each on 16 vCPUs (AMD EPYC, Intel Xeon).", "r²SCAN response to a field in VASP, 2 runs (100 atoms): 2,970 to 4,806 s each on 16 vCPUs (AMD EPYC).", "r²SCAN+rVV10 force constants in VASP, 2 runs (100 atoms): 577 to 737 s each on 16 vCPUs (AMD EPYC, Intel Xeon)."]}